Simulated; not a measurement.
{"formula": "V2RhPd", "space_group": "P4/mmm", "property": "magnetic ordering temperature, exchange couplings and magnons", "method": {"name": "r²SCAN linear response, with a classical Monte Carlo", "program": "The DFT code and UppASD 6.0.2"}, "notes": ["The spins are turned slightly, with all the electrons free to relax, and the energy is mapped on E = −Σ J e·e over pairs of unit vectors, so a positive J favours parallel spins.", "The Curie–Weiss temperature is much rougher than an ordering temperature, and can have the wrong sign where couplings compete.", "A coupling's neighbours are the number of such pairs that an atom of its first site has, on average.", "The remaining notes are on the crystal's structure and ground state.", "r²SCAN can give a metal moments that are too large, or that the real one lacks, and can choose the wrong order."], "caution": "Some of these results are doubtful; see the notes after them.", "structure": {"cell": {"a": 2.714, "c": 7.518}, "sites": [["V", "2g", 0, 0, 0.2403], ["Rh", "1c", 0.5, 0.5, 0], ["Pd", "1d", 0.5, 0.5, 0.5]], "relaxed_in": "r²SCAN", "starting_structure": "a calculated one from the Alexandria database"}, "values": {"neel_temperature_K": 136, "mean_field_temperature_K": 232, "curie_weiss_temperature_K": -303, "model_keeps_the_order": true, "magnon_bandwidth_meV": 175, "mean_spins_with_what_they_induce_μB": {"V": 1.01}, "chief_couplings": [{"pair": "V–V", "distance_Å": 2.71, "neighbours": 4, "spins": "opposed", "J_meV": -15.2}, {"pair": "V–V", "distance_Å": 3.61, "neighbours": 1, "spins": "parallel", "J_meV": -5.1}, {"pair": "V–V", "distance_Å": 3.84, "neighbours": 4, "spins": "parallel", "J_meV": -5.3}, {"pair": "V–V", "distance_Å": 3.9, "neighbours": 1, "spins": "parallel", "J_meV": 0.26}, {"pair": "V–V", "distance_Å": 4.52, "neighbours": 4, "spins": "opposed", "J_meV": -2.9}, {"pair": "V–V", "distance_Å": 4.76, "neighbours": 4, "spins": "opposed", "J_meV": -3.0}, {"pair": "V–V", "distance_Å": 5.27, "neighbours": 4, "spins": "parallel", "J_meV": 2.9}, {"pair": "V–V", "distance_Å": 5.43, "neighbours": 4, "spins": "parallel", "J_meV": -2.3}, {"pair": "V–V", "distance_Å": 8.14, "neighbours": 4, "spins": "opposed", "J_meV": 2.2}]}, "ground_state": {"method": "r²SCAN", "program": "dft", "energy_above_hull_meV_per_atom": 52, "magnetic_order": "antiferromagnetic"}, "notes_on_the_results": {"notes": ["The state that began with all its spins parallel has lost its moments, and lies 33 meV per spin above this order in r²SCAN, which is far less than parallel spins do in the model. So its spins don't follow the model, and none of these values can be relied on.", "In this calculation it is a metal.", "All of one atom's couplings add up to: V +59.9 meV. In such a sum each counts as positive where it favours this order. The model fades them out between 12 and 24 Å, and each sum is of the faded ones, though the chief couplings are given whole. In the model, parallel spins lie 69 meV per spin above this order, with the structure held.", "In the model this order is stable against every small turn, so no spiral, canting or other order lies lower.", "Moments this small change their size as they turn, which the model leaves out, so the temperatures may be wrong by a factor of two or more. Couplings that oppose this order cancel 57% of those that favour it. The Monte Carlo's figure is sensitive to errors in that share.", "The magnons are from linear spin-wave theory without anisotropy, and long waves travel at 26 km/s in the fastest direction and 21 in the slowest. But the long waves depend too much on distant couplings for that to be given as a value. The higher magnons would be broadened by the electrons' spin flips. The model holds these small moments at a fixed size, so its magnons may be far off.", "The response is on a k-mesh of 1,183 points, with a smearing of 0.1 eV.", "A metal's distant couplings converge slowly. In our test on 142 metals of up to 16 atoms, by the force theorem, a k-mesh 1.5 times as fine, with the couplings faded out by 36 Å, changed the mean-field temperature by a median 1%. It changed those stiffnesses and magnon speeds that we would give as values by a median 3%, and one in ten by over 14%, and it reversed the order's stability against small turns in 9 of the metals."]}, "run_times": {"this_property": ["r²SCAN single point (8 atoms, 128 k-points, spin-polarised, light settings): 8 s on 4 vCPUs (AMD EPYC).", "r²SCAN single point with exchange couplings (8 atoms, 1,183 k-points, spin-polarised): 21 min on 8 vCPUs (Intel Xeon).", "UppASD, classical Heisenberg Monte Carlo temperature scan with the model's ground state and spin waves (4 spins and 4,168 couplings per cell, supercells of some thousands of spins): 7.0 min on 4 vCPUs (AMD EPYC).", "Together these used 3.3 vCPU-hours."]}}